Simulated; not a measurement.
{"formula": "Ni4GaSn", "space_group": "Pmc2_1", "property": "Mössbauer parameters", "of": {"nucleus": "119Sn"}, "method": {"name": "r²SCAN", "program": "dft", "known_error": "In our tests its isomer shifts missed 27 measured ones by 0.12 mm/s on average, and its splittings were typically a quarter off, and too large for tin(II)."}, "notes": ["The parameters are for atoms at rest. Velocities are for the γ ray of 23.87 keV. The splitting has the sign of eQVzz, for the excited level's tabulated quadrupole moment Q of −132 mb (Stone, IAEA, INDC(NDS)-0833, 2021).", "The isomer shift is against CaSnO₃ or SnO₂, from the density at the nucleus by a straight line that is fitted to the measured shifts of 27 sites. How well it ranks similar crystals hasn't been tested.", "Spin–orbit coupling is left out, which can move the gradients at and beside Sn. In our tests it moved some heavy elements' by next to nothing, and Bi's in Bi₂Se₃ by over half."], "values": {"sites": {"Sn": {"isomer_shift_mm_per_s": 1.38, "quadrupole_splitting_mm_per_s": -0.56, "Vzz_1e21_V_per_m2": 6.7, "asymmetry": 0.04, "Vzz_axis": "at 42° to its shortest bond (to Ni)"}}}, "structure": {"cell": {"a": 3.838, "b": 7.592, "c": 5.146}, "sites": [["Ni", "2a", 0, 0.0196, 0], ["Ni", "2a", 0, 0.3341, 0.448], ["Ni", "2b", 0.5, 0.1943, 0.7573], ["Ni", "2b", 0.5, 0.4807, 0.1537], ["Ga", "2a", 0, 0.355, 0.911], ["Sn", "2b", 0.5, 0.15, 0.2691]], "relaxed_in": "r²SCAN", "starting_structure": "a guess, made by putting other elements into a structure that a learned potential had relaxed, and scaling its cell"}, "ground_state": {"method": "r²SCAN", "program": "dft", "energy_above_hull_meV_per_atom": 61, "magnetic_order": "none"}, "notes_on_the_results": {"notes": ["By Löwdin's projections, Sn's valence shell holds 1.39 s and 3.05 p electrons, of which the p orbital along the axis of Vzz holds 0.95 electrons, and the two across it 1.05 each on average. These counts move charge from anions to cations, so they compare only between sites with like neighbours, and to about 0.03 electron. In our tests an imbalance of under 0.2 electron followed the gradient poorly. In a few test crystals an s electron was worth about +3.6 mm/s of shift, and a p electron −0.4."]}, "run_times": {"this_property": ["r²SCAN single point with electric field gradients (12 atoms, 1,188 k-points): 1.7 min on 16 vCPUs (Intel Xeon).", "r²SCAN single point with electric field gradients (12 atoms, 600 k-points): 3.3 min on 4 vCPUs (Intel Xeon).", "r²SCAN single point (12 atoms, 600 k-points): 5.3 min on 4 vCPUs (Intel Xeon).", "Together these used 61 vCPU-minutes."]}}